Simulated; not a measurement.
{"formula": "La5Sn3C", "space_group": "P6_3/mcm", "property": "shifts of the vibrations at Γ with pressure", "method": {"name": "harmonic modes at Γ, from force constants by displacements in r²SCAN, in cells with 2% less and more volume, with the shape and atoms relaxed, in the same magnetic order", "program": "The DFT code, with our own scripts for the modes and their slopes", "known_error": "In our only test on a metal, Sb, the slope was nearly twice the measured one, while in 14 insulators without moments, half of 62 measured slopes, all under 10 cm⁻¹ per GPa, were met within 0.4."}, "notes": ["A Grüneisen parameter is −d ln ν/d ln V, and a slope is that times the frequency over the bulk modulus, both at zero pressure and 0 K.", "A line whose frequency is imaginary or zero is given no shift.", "Under 50 cm⁻¹ neither a Grüneisen parameter nor a slope counts as a value, since a small error in the forces can change them much.", "In our tests, two codes' Grüneisen parameters differed by up to 0.15 for lines above 170 cm⁻¹, and mostly by up to 0.4 for those from 90 to 150, and none under 90 was compared. For a line near 90 cm⁻¹ that pressure softens fast, they were −5.9 and −4.4.", "A negative frequency is an imaginary one.", "The k-points can move a metal's low modes far: in our tests a denser mesh raised one by half in one metal, and made a large imaginary one real in another.", "The values leave out spin–orbit coupling."], "caution": "Some of these results are doubtful; see the notes after them.", "structure": {"cell": {"a": 9.503, "c": 7.036}, "sites": [["La", "4d", "1/3", "2/3", 0], ["La", "6g", 0.2126, 0, 0.25], ["Sn", "6g", 0.5858, 0, 0.25], ["C", "2b", 0, 0, 0]], "relaxed_in": "r²SCAN", "starting_structure": "a calculated one from the Materials Project"}, "values": {"highest_mode_slope_cm-1_per_GPa": null, "highest_mode_gruneisen_parameter": null, "least_gruneisen_parameter_of_modes_from_50_cm-1": null, "modes": [{"frequency_cm-1": -43, "symmetry": "E1g", "allowed_in": "Raman", "gruneisen_parameter": null, "slope_cm-1_per_GPa": null, "kinetic_energy_and_motion": "Sn 53%, La 47%"}, {"frequency_cm-1": 22, "symmetry": "E2g", "allowed_in": "Raman", "gruneisen_parameter": null, "slope_cm-1_per_GPa": null, "kinetic_energy_and_motion": "Sn 54%, La 46%"}, {"frequency_cm-1": 45, "symmetry": "A2u", "allowed_in": "infrared", "gruneisen_parameter": null, "slope_cm-1_per_GPa": null, "kinetic_energy_and_motion": "La 78%, Sn 20%"}, {"frequency_cm-1": 63, "symmetry": "B2g", "allowed_in": "neither Raman nor infrared", "gruneisen_parameter": null, "slope_cm-1_per_GPa": null, "kinetic_energy_and_motion": "Sn 95%"}, {"frequency_cm-1": 64, "symmetry": "E2u", "allowed_in": "neither Raman nor infrared", "gruneisen_parameter": null, "slope_cm-1_per_GPa": null, "kinetic_energy_and_motion": "La 50%, Sn 49%"}, {"frequency_cm-1": 70, "symmetry": "E1g", "allowed_in": "Raman", "gruneisen_parameter": null, "slope_cm-1_per_GPa": null, "kinetic_energy_and_motion": "La 98%"}, {"frequency_cm-1": 70, "symmetry": "E2u", "allowed_in": "neither Raman nor infrared", "gruneisen_parameter": null, "slope_cm-1_per_GPa": null, "kinetic_energy_and_motion": "Sn 50%, La 48%"}, {"frequency_cm-1": 71, "symmetry": "E1u", "allowed_in": "infrared", "gruneisen_parameter": null, "slope_cm-1_per_GPa": null, "kinetic_energy_and_motion": "La 65%, Sn 34%"}, {"frequency_cm-1": 73, "symmetry": "A2g", "allowed_in": "neither Raman nor infrared", "gruneisen_parameter": null, "slope_cm-1_per_GPa": null, "kinetic_energy_and_motion": "La 53%, Sn 47%"}, {"frequency_cm-1": 76, "symmetry": "A2g", "allowed_in": "neither Raman nor infrared", "gruneisen_parameter": null, "slope_cm-1_per_GPa": null, "kinetic_energy_and_motion": "La 100%"}, {"frequency_cm-1": 79, "symmetry": "B1g", "allowed_in": "neither Raman nor infrared", "gruneisen_parameter": null, "slope_cm-1_per_GPa": null, "kinetic_energy_and_motion": "La 100%"}, {"frequency_cm-1": 81, "symmetry": "E2g", "allowed_in": "Raman", "gruneisen_parameter": null, "slope_cm-1_per_GPa": null, "kinetic_energy_and_motion": "La 91%"}, {"frequency_cm-1": 82, "symmetry": "E2u", "allowed_in": "neither Raman nor infrared", "gruneisen_parameter": null, "slope_cm-1_per_GPa": null, "kinetic_energy_and_motion": "La 99%"}, {"frequency_cm-1": 86, "symmetry": "B1u", "allowed_in": "neither Raman nor infrared", "gruneisen_parameter": null, "slope_cm-1_per_GPa": null, "kinetic_energy_and_motion": "Sn 68%, La 32%"}, {"frequency_cm-1": 89, "symmetry": "E1u", "allowed_in": "infrared", "gruneisen_parameter": null, "slope_cm-1_per_GPa": null, "kinetic_energy_and_motion": "La 55%, Sn 45%"}, {"frequency_cm-1": 90, "symmetry": "B2u", "allowed_in": "neither Raman nor infrared", "gruneisen_parameter": null, "slope_cm-1_per_GPa": null, "kinetic_energy_and_motion": "La 92%"}, {"frequency_cm-1": 92, "symmetry": "A1g", "allowed_in": "Raman", "gruneisen_parameter": null, "slope_cm-1_per_GPa": null, "kinetic_energy_and_motion": "Sn 99%"}, {"frequency_cm-1": 93, "symmetry": "E1g", "allowed_in": "Raman", "gruneisen_parameter": null, "slope_cm-1_per_GPa": null, "kinetic_energy_and_motion": "La 56%, Sn 44%"}, {"frequency_cm-1": 95, "symmetry": "E2g", "allowed_in": "Raman", "gruneisen_parameter": null, "slope_cm-1_per_GPa": null, "kinetic_energy_and_motion": "La 92%"}, {"frequency_cm-1": 95, "symmetry": "A2u", "allowed_in": "infrared", "gruneisen_parameter": null, "slope_cm-1_per_GPa": null, "kinetic_energy_and_motion": "La 53%, Sn 47%"}, {"frequency_cm-1": 107, "symmetry": "E2g", "allowed_in": "Raman", "gruneisen_parameter": null, "slope_cm-1_per_GPa": null, "kinetic_energy_and_motion": "La 52%, Sn 48%"}, {"frequency_cm-1": 108, "symmetry": "B1u", "allowed_in": "neither Raman nor infrared", "gruneisen_parameter": null, "slope_cm-1_per_GPa": null, "kinetic_energy_and_motion": "La 75%, Sn 25%"}, {"frequency_cm-1": 117, "symmetry": "E2g", "allowed_in": "Raman", "gruneisen_parameter": null, "slope_cm-1_per_GPa": null, "kinetic_energy_and_motion": "Sn 81%, La 19%"}, {"frequency_cm-1": 118, "symmetry": "E1u", "allowed_in": "infrared", "gruneisen_parameter": null, "slope_cm-1_per_GPa": null, "kinetic_energy_and_motion": "La 69%, Sn 31%"}, {"frequency_cm-1": 125, "symmetry": "B2g", "allowed_in": "neither Raman nor infrared", "gruneisen_parameter": null, "slope_cm-1_per_GPa": null, "kinetic_energy_and_motion": "La 95%"}, {"frequency_cm-1": 127, "symmetry": "E1u", "allowed_in": "infrared", "gruneisen_parameter": null, "slope_cm-1_per_GPa": null, "kinetic_energy_and_motion": "Sn 55%, La 45%"}, {"frequency_cm-1": 129, "symmetry": "B2u", "allowed_in": "neither Raman nor infrared", "gruneisen_parameter": null, "slope_cm-1_per_GPa": null, "kinetic_energy_and_motion": "Sn 92%"}, {"frequency_cm-1": 132, "symmetry": "B1u", "allowed_in": "neither Raman nor infrared", "gruneisen_parameter": null, "slope_cm-1_per_GPa": null, "kinetic_energy_and_motion": "La 93%"}, {"frequency_cm-1": 139, "symmetry": "A2g", "allowed_in": "neither Raman nor infrared", "gruneisen_parameter": null, "slope_cm-1_per_GPa": null, "kinetic_energy_and_motion": "Sn 52%, La 48%"}, {"frequency_cm-1": 156, "symmetry": "A1g", "allowed_in": "Raman", "gruneisen_parameter": null, "slope_cm-1_per_GPa": null, "kinetic_energy_and_motion": "La 99%"}, {"frequency_cm-1": 240, "symmetry": "A2u", "allowed_in": "infrared", "gruneisen_parameter": null, "slope_cm-1_per_GPa": null, "kinetic_energy_and_motion": "C 96%; stretches La–C"}, {"frequency_cm-1": 251, "symmetry": "E2u", "allowed_in": "neither Raman nor infrared", "gruneisen_parameter": null, "slope_cm-1_per_GPa": null, "kinetic_energy_and_motion": "C 97%; stretches La–C"}, {"frequency_cm-1": 307, "symmetry": "E1u", "allowed_in": "infrared", "gruneisen_parameter": null, "slope_cm-1_per_GPa": null, "kinetic_energy_and_motion": "C 97%; stretches La–C"}, {"frequency_cm-1": 439, "symmetry": "B1u", "allowed_in": "neither Raman nor infrared", "gruneisen_parameter": null, "slope_cm-1_per_GPa": null, "kinetic_energy_and_motion": "C 100%; stretches La–C"}], "bulk_modulus_GPa": 56, "percent_change_of_axes_for_1_percent_of_volume": {"a": 0.26, "c": 0.48}}, "ground_state": {"method": "r²SCAN", "program": "dft", "energy_above_hull_meV_per_atom": 47, "magnetic_order": "ferromagnetic"}, "notes_on_the_results": {"notes": ["In frozen waves, with the same functional and other k-points, the mode nearest to the one at 22 cm⁻¹ lies at 34, so that frequency is doubtful.", "If it's really a metal, free electrons largely hide the infrared lines.", "An imaginary frequency means that in r²SCAN the crystal would distort along that vibration. Moving the atoms along the vibration at 43i cm⁻¹ would lower the space group to C2/c or C2/m, or further, depending on how its components are combined.", "No shift counts as a value, since the structure is unstable as calculated.", "Its harmonic spectrum, by frozen waves, has a mode of 44i cm⁻¹ at M, so the crystal may distort at 0 K, and all of this is for the undistorted structure. r²SCAN can invent an imaginary mode in a magnetic metal: in our test it gave a stable ferromagnet (hcp Co) a large one, in two programs.", "The remaining notes are on the crystal's structure and ground state.", "DFT often gives a metal weak moments that the real one lacks, so this one's may not be real."]}, "run_times": {"this_property": ["r²SCAN relaxation in a fixed cell, 7 runs (18 atoms, 189 k-points, spin-polarised): from 49 s (2 steps) to 2.5 min (3 steps) on 16 vCPUs, summing to 8.7 min.", "r²SCAN finite-difference Γ-point phonons with their ground state, 3 runs (18 atoms, 189 k-points, spin-polarised): 15 to 16 min each on 16 vCPUs (AMD EPYC), summing to 46 min.", "Together these used 15 vCPU-hours."]}}